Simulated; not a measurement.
{"formula": "ZrAl3", "space_group": "I4/mmm", "property": "relaxed structure and ground state", "method": {"name": "PBE+D3", "program": "dft", "in_general": "The crystal is relaxed with density functional theory in a plane-wave PAW code, using PBE+D3, with spin. That is PBE, a GGA functional, with the D3(BJ) correction for dispersion forces. DFT starts from a learned potential's guess (PET-MAD or PET-OMat) where that lies near the starting structure, and from the starting structure too where the guess goes far. A few collinear magnetic orders are tried wherever a moment survives, and the relaxation keeps the starting symmetry unless such an order lowers it. All this is at 0 K, for perfectly ordered crystals, without zero-point energy, spin–orbit coupling or a Hubbard U."}, "structure": {"cell": {"a": 3.968, "c": 17.093}, "sites": [["Zr", "4e", 0, 0, 0.1191], ["Al", "4c", 0, 0.5, 0], ["Al", "4d", 0, 0.5, 0.25], ["Al", "4e", 0, 0, 0.3745]], "relaxed_in": "PBE+D3", "starting_structure": "a measured one from the Crystallography Open Database", "before_relaxation": {"space_group": "I4/mmm", "cell": {"a": 3.999, "c": 17.283}, "sites": [["Zr", "4e", 0, 0, 0.1189], ["Al", "4c", 0, 0.5, 0], ["Al", "4d", 0, 0.5, 0.25], ["Al", "4e", 0, 0, 0.375]]}}, "values": {"volume_Å3_per_atom": 16.82, "density_g_per_cm3": 4.25, "formation_energy_eV_per_atom": -0.507, "band_gap_eV": 0.0, "magnetic_order": "none"}, "measured": ["Measured at an unlisted temperature: a = 3.999 Å and c = 17.283 Å (Ma et al., Acta Crystallographica B, 1992; COD 2100751). The relaxed volume is 2.6% smaller. In the measured cell, the relaxed fractional coordinates put every atom within 0.01 Å of its measured place."], "notes_on_the_results": {"notes": ["Relaxed ZrAl₃: space group I4/mmm, 8 atoms in the primitive cell, 16.82 Å³ per atom, 4.25 g/cm³", "Neighbours: Zr has 12 Al (4 at 2.81, 4 at 2.84 and 4 at 2.99 Å) [cuboctahedron]. Al1 has 8 Al (4 at 2.81 and 4 at 2.92 Å) and 4 Zr at 2.84 Å [cuboctahedron]. Al2 has 8 Al (4 at 2.81 and 4 at 2.91 Å) and 4 Zr at 2.99 Å [cuboctahedron]. Al3 has 4 Zr at 2.81 Å and 8 Al (4 at 2.91 and 4 at 2.92 Å) [cuboctahedron]. The shortest Zr–Zr distance is 3.97 Å.", "Formation energy: −0.507 eV per atom, from hcp Zr (space group P6_3/mmc) and fcc Al (space group Fm-3m).", "Magnetism: no moments survive from a start with parallel spins.", "Band gap (PBE+D3): none, so it is a metal. Its electrons could fill whole bands, but these overlap the next by at least 1.93 eV. The density of states at the Fermi level, averaged over about 0.1 eV, is 0.25 per eV per atom."]}, "run_times": {"this_calculation": ["PBE+D3 single point, 4 runs (8 atoms): from 5 s (675 k-points) to 6 s (243 k-points, spin-polarised, light settings) on 4 vCPUs, summing to 22 s.", "PBE+D3 relaxation (8 atoms, 243 k-points, 6 steps): 5 s on 4 vCPUs (AMD EPYC).", "PBE+D3 single point with band energies (8 atoms, 400 k-points, bands at 157 k-points): 12 s on 4 vCPUs (Intel Xeon).", "s-dftd3, D3 dispersion energies at several volumes (8 atoms): 1 s on 4 vCPUs (Intel Xeon).", "Together these used 2.7 vCPU-minutes."]}}